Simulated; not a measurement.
{"material": "anatase TiO₂ with 2 Y for Ti and 1 O vacancy in 24 formula units, in the lowest arrangement found, stress-free", "wanted": "its permittivity, soft modes and gap, as a capacitor's dielectric", "series": ["anatase TiO₂ with 2 M for Ti and 1 O vacancy in 24 formula units, in the lowest arrangement found, stress-free: M changes", "anatase TiO₂ with n times 2 Y for Ti and 1 O vacancy, in the lowest arrangement found, stress-free: the share changes"], "method": "Plane-wave PAW DFT in VASP 6.6.1 (a patched build, r10), at 0 K and without spin, in a neutral periodic cell, Ti₂₂Y₂O₄₇. It has a cutoff of 600 eV, mostly the GW potentials, a correction for Pulay stress, and 4 k-points, moved a quarter of a step off Γ. The learned potential PET-MAD relaxed all 200 distinct arrangements of the added and missing atoms. It then searched for distortions from 222 shaken starts, and PBEsol relaxed its lowest 2 minima and went on from the lowest. The arrangements had two searches, of which the second and longer favoured symmetric ones, and replaced the first only if PBEsol put it 3 meV per formula unit lower. Each functional relaxed the atoms and the lattice itself, and went on downhill wherever a vibration at Γ was unstable, alone or with a strain, whose stiffness was taken from the learned potential. So only distortions with this cell's period were tried. Force constants are by central differences: along all 210 directions in PBEsol, and along the soft and polar ones (37 in r²SCAN+rVV10 and 47 in the LDA) in the others, with PBEsol's between the rest. Optical permittivities and Born charges are by perturbation theory, which VASP doesn't have for meta-GGAs. So each permittivity that is labelled r²SCAN+rVV10 has that functional's structure and forces, but PBEsol's optical part and Born charges on that structure. For fields of 1 MV/cm, the atoms are relaxed at fixed strain under the field's forces on their zero-field Born charges, with the symmetry that the field leaves. Gaps are on a finer mesh through Γ. A hybrid's is for the r²SCAN+rVV10 structure, as PBEsol's gap there plus the hybrid's change from it on a coarse mesh. The dielectric-dependent hybrid is PBE0 with its share of exact exchange set to 1 over PBEsol's mean optical permittivity there.", "definitions": "Permittivities are relative and at fixed strain, for one domain with classical ions at 0 K, and have no part from moving walls, hopping defects or carriers. a, b and c are the conventional axes of the ideal anatase structure, as this cell deforms them. Where it shears them, values along a, b and c are along the three perpendicular directions that lie nearest to them. A mean is a third of the trace. A numerical range is for every force constant being 0.1 eV/Å² stiffer or softer, and a permittivity is given as over a value where a direction that carries a dipole is too flat to resolve. The permittivity between two fields is the change in electric displacement over the change in field, each applied to the relaxed cell. An axis's soft mode is the lowest transverse vibration that gives at least a tenth of the ions' permittivity along it, or else the one that gives most. Where several give about a tenth, a slight change in the forces can change which that is. A negative frequency is an imaginary one. A polar distortion is one that allows a polarisation which the ions on their ideal sites wouldn't, and may be only a dopant's off-centring. Shifts are from the nearest ideal sites, less the anions' mean shift. Their polarisation has no part from the electrons, and includes that of the atoms that move around a dopant or vacancy, which isn't ferroelectricity. Space groups hold within 0.012 Å, and coordinations are Hoppe's effective ones. A cell's framework is the bonds of the cations on Ti's sites, up to 1.3 times each one's mean length. The cell counts as its phase while it keeps most of the ideal framework's bonds, gains few others, and keeps roughly its shape, so it may be tilted, distorted, or rebuilt around a dopant.", "known_errors": ["Against measurements, where the first method is judged by marks that were set beforehand. In these checks alone, a cell with any polar distortion counts as having a 1/ε of 0, since none of the measured crystals is ferroelectric.", "1/ε of rutile, anatase, SnO₂ and GeO₂ at room temperature, in r²SCAN+rVV10, PBEsol and the LDA: 7 values are off by a mean 27%, 31% and 21%, or with signs −23%, −31% and −19% (mark 20%). That misses.", "1/ε of rutile, titanates and BaZrO₃ under 50 K, in r²SCAN+rVV10, PBEsol and the LDA: 6 values are off by a mean 32%, 49% and 31%, or with signs −27%, −49% and −2.7% (mark 20%). That misses.", "1/ε between undoped oxides or their axes, in r²SCAN+rVV10, PBEsol and the LDA: 20 changes are off by 23%, 24% and 26% of their mean size (mark 50%); the sign is right in 20, 20 and 20 of 20 (mark 80%). That passes. Scored again afterwards, with each polar cell's own permittivity: 20 changes are off by 24%, 26% and 26% of their mean size; the sign is right in 20, 19 and 20 of 20.", "1/ε with doping or alloying, in rutile, perovskites and MgO, where Al in rutile has only a sign, in r²SCAN+rVV10, PBEsol and the LDA: 7 changes are off by 132%, 122% and 136% of their mean size (mark 50%); the sign is right in 8, 5 and 7 of 10 (mark 80%). That misses. Scored again afterwards, with each polar cell's own permittivity: 7 changes are off by 62%, 72% and 63% of their mean size; the sign is right in 8, 6 and 7 of 10.", "SrTiO₃'s permittivity between ±1 MV/cm at room temperature, from a fit that is probably extrapolated, and which of two directions in rutile a field lowers more, in r²SCAN+rVV10, PBEsol and the LDA: 1 value is off by 39%, 54% and 17%, or with signs 39%, 54% and 17% (mark 30%); the sign is right in 1, 1 and 1 of 1 (mark 100%). That misses.", "Undoped oxides' soft modes at room temperature, in r²SCAN+rVV10, PBEsol and the LDA: 11 values are off by a mean 17%, 27% and 15%, or with signs −14%, −27% and −9% (mark 15%). That misses.", "Undoped oxides' lattice constants at room temperature, in r²SCAN+rVV10, PBEsol and the LDA: 12 values are off by a mean 0.2%, 0.3% and 1.2%, or with signs −0.2%, −0.3% and −1.2% (mark 0.5%). That passes.", "Undoped oxides' optical permittivity, which for the first method is PBEsol's on its structure, in r²SCAN+rVV10, PBEsol and the LDA: 7 values are off by a mean 15%, 16% and 15%, or with signs 15%, 16% and 15% (mark 10%). That misses.", "Undoped oxides' gaps, mostly optical ones, in HSE06, the dielectric-dependent hybrid, r²SCAN+rVV10, PBEsol and the LDA: 18 values are off by a mean 8%, 6%, 29%, 42% and 40%, or with signs −2.6%, 3.0%, −29%, −42% and −40% (mark 10%); 11 changes are off by 38%, 20%, 38%, 48% and 43% of their mean size (mark 50%); the sign is right in 10, 11, 10, 9 and 10 of 11 (mark 80%). That passes.", "A ferroelectric cell's permittivity is that of one frozen domain. So a dopant or strain that makes it more polar can lower it here, and yet raise it at room temperature, by bringing the Curie point nearer. No such permittivity has a check against measurements.", "A finer k-mesh moved a soft mode's force constant by up to 0.1 eV/Å² in rutile, anatase and SrTiO₃, which is about 3% of a permittivity of 100, and 30% of one of 1,000. Equivalent axes can differ by as much. Four cases were repeated whole on finer meshes, which moved their gaps by under 1%.", "In the first 63 repeats in Quantum ESPRESSO, with other potentials, PBEsol's 1/ε differed by a median 3%. Soft crystals differed more: KTaO₃'s permittivity was about 330 here and 2,500 there, and BaO's 109 and 75.", "A doped cell is one arrangement, and not an average over them. So the arrangement, and the cell's shape, can decide the sign of a change, and of a trend with the share.", "The learned potential slightly favours polar forms. Of the first 135 cells that were searched again from another seed, two ended lower, by 1 and 4 meV per formula unit. "], "doubts": ["Some of these results are doubtful; see the notes after them."], "mean_static_permittivity": {"r²SCAN+rVV10": 44.5, "PBEsol": 48.2}, "principal_static_permittivities": {"r²SCAN+rVV10": [24.8, 52.2, 56.5], "PBEsol": [26.2, 58.7, 59.7]}, "optical_permittivity_along_a_b_c": {"PBEsol on the r²SCAN+rVV10 structure": [6.17, 6.39, 5.83], "PBEsol": [6.16, 6.38, 5.83]}, "along b (the most polarisable axis in PBEsol)": {"static_permittivity's_numerical_range": {"r²SCAN+rVV10": [54.6, 56.7], "PBEsol": [57.6, 60.0]}, "permittivity_between_fields_of_±1_MV_per_cm": {"r²SCAN+rVV10": 90.4, "PBEsol": 95.8}, "polarisation_gained_in_each_field_uC_per_cm2": {"r²SCAN+rVV10": [4.53, 11.3], "PBEsol": [4.78, 12.0]}, "energy_stored_in_each_field_J_per_cm3": {"r²SCAN+rVV10": [2.23, 2.66], "PBEsol": [2.34, 2.65]}}, "soft_mode_along_a_b_c_per_cm": {"r²SCAN+rVV10": [244, 250, 309], "PBEsol": [129, 239, 311]}, "its_share_of_the_ions'_permittivity": {"r²SCAN+rVV10": [0.39, 0.39, 0.11], "PBEsol": [0.12, 0.18, 0.1]}, "the_cell's_lowest_and_highest_optical_vibration_per_cm": {"PBEsol": [50, 919]}, "gap_eV": {"r²SCAN+rVV10": 2.55, "PBEsol": 2.17, "HSE06": 3.68, "dielectric-dependent hybrid": 3.62}, "dielectric-dependent_hybrid's_share_of_exact_exchange": 0.163, "space_group": {"r²SCAN+rVV10": "Pm, with a polar distortion", "PBEsol": "Pm, with a polar distortion", "LDA": "Pm, barely polar"}, "a_b_c_A": {"r²SCAN+rVV10": [3.792, 3.796, 9.803], "PBEsol": [3.79, 3.791, 9.811]}, "angles_deg": {"r²SCAN+rVV10": [89.9, 90.0, 90.0], "PBEsol": [89.9, 90.0, 90.0]}, "volume_per_formula_unit_A3": {"r²SCAN+rVV10": 35.28, "PBEsol": 35.24}, "mean_polar_shift_of_Ti_along_a_b_c_A": {"r²SCAN+rVV10": [0.0, 0.011, -0.003], "PBEsol": [0.0, 0.012, -0.002]}, "polarisation_of_the_ions'_shifts_by_formal_charges_uC_per_cm2": {"r²SCAN+rVV10": 1.8, "PBEsol": 2.0}, "what_explains_them_in_r²SCAN+rVV10": {"by_element": {"Ti": {"mean_bond_A": 1.938, "shortest_bond_A": 1.745, "coordination": 5.7, "largest_shift_A": 0.3, "mean_PBEsol_born_charge_along_a_b_c_e": [6.1, 6.33, 5.51]}, "Y": {"mean_bond_A": 2.192, "shortest_bond_A": 2.124, "coordination": 5.7, "largest_shift_A": 0.15, "mean_PBEsol_born_charge_along_a_b_c_e": [3.47, 4.53, 4.26]}, "O": {"largest_shift_A": 0.6, "mean_PBEsol_born_charge_along_a_b_c_e": [-3.0, -3.15, -2.76]}}, "framework's_bonds": {"ideal": 141, "lost": 0, "new": 0}, "cations_on_the_sites_beside_each_anion_vacancy": ["Ti Ti Ti"], "valence_edge": {"over_the_mean_potential_at_the_oxygen_cores_eV": 122.37, "elements'_shares": {"O": 0.95}}, "conduction_edge": {"over_the_mean_potential_at_the_oxygen_cores_eV": 124.91, "elements'_shares": {"Ti": 0.97}}}, "changes": {"from": "anatase TiO₂, stress-free", "1000 over the mean static permittivity": {"r²SCAN+rVV10": 1.5, "PBEsol": 1.5, "methods_agree_on_the_sign": "no"}, "the permittivity between fields of ±1 MV/cm along the most polarisable axis": {"r²SCAN+rVV10": 33.1, "PBEsol": 33.2, "methods_agree_on_the_sign": "yes"}, "the gap, in eV": {"r²SCAN+rVV10": 0.0, "PBEsol": 0.03, "HSE06": -0.01, "dielectric-dependent hybrid": 0.12, "methods_agree_on_the_sign": "too close to tell"}}, "r²SCAN+rVV10_structure": {"cell_A": [[0.0, 7.592, 0.008], [0.0, 0.01, 9.803], [11.377, 0.0, 0.0]], "fractional_positions": {"Ti": "0.0060 0.9951 0.0000; 0.2493 0.4985 0.1653; 0.2495 0.2485 0.0000; 0.0048 0.7537 0.1662; 0.4945 0.9948 0.0000; 0.7494 0.5268 0.1794; 0.7494 0.2335 0.0000; 0.4911 0.7532 0.1661; 0.0116 0.9913 0.3349; 0.2492 0.4987 0.5000; 0.2503 0.2441 0.3337; 0.9975 0.7484 0.5000; 0.5091 0.9904 0.3346; 0.7492 0.5100 0.5000; 0.4951 0.7481 0.5000; 0.0116 0.9913 0.6651; 0.2493 0.4985 0.8347; 0.2503 0.2441 0.6663; 0.0048 0.7537 0.8338; 0.5091 0.9904 0.6654; 0.7494 0.5268 0.8206; 0.4911 0.7532 0.8339", "Y": "0.7498 0.2548 0.3206; 0.7498 0.2548 0.6794", "O": "0.0007 0.1991 0.0000; 0.2488 0.7037 0.1700; 0.2495 0.4532 0.0000; 0.0047 0.9527 0.1654; 0.9987 0.5483 0.1549; 0.2498 0.0423 0.0000; 0.2494 0.2954 0.1648; 0.0112 0.7941 0.0000; 0.4983 0.1990 0.0000; 0.7491 0.7187 0.1596; 0.7494 0.3383 0.1322; 0.4951 0.9522 0.1652; 0.4999 0.5483 0.1548; 0.7498 0.0380 0.0000; 0.4865 0.7937 0.0000; 0.0168 0.1901 0.3265; 0.2488 0.7028 0.5000; 0.2500 0.4526 0.3317; 0.9966 0.9484 0.5000; 0.0008 0.5443 0.5000; 0.2503 0.0258 0.3388; 0.2503 0.2934 0.5000; 0.0021 0.7862 0.3320; 0.4833 0.1888 0.3258; 0.7490 0.7130 0.5000; 0.7494 0.4905 0.3295; 0.5020 0.9478 0.5000; 0.4975 0.5444 0.5000; 0.7493 0.0245 0.3307; 0.7490 0.3222 0.5000; 0.4982 0.7857 0.3320; 0.0168 0.1901 0.6735; 0.2488 0.7037 0.8300; 0.2500 0.4526 0.6683; 0.0047 0.9527 0.8346; 0.9987 0.5483 0.8451; 0.2503 0.0258 0.6612; 0.2494 0.2954 0.8352; 0.0021 0.7862 0.6680; 0.4833 0.1888 0.6742; 0.7491 0.7187 0.8404; 0.7494 0.4905 0.6705; 0.4951 0.9522 0.8348; 0.4999 0.5483 0.8452; 0.7493 0.0245 0.6693; 0.7494 0.3383 0.8678; 0.4982 0.7857 0.6680"}}, "notes_on_the_results": {"doubts": ["In the LDA a vibration that carries a dipole is so soft that the static permittivity along b (the most polarisable axis in PBEsol) is uncertain by more than 20%.", "The functionals differ more than twofold on the static permittivity along b (the most polarisable axis in PBEsol).", "In r²SCAN+rVV10 and PBEsol a field of 1 MV/cm seems to switch the cell to another polarisation or form, which may even lie slightly lower, so the permittivity between the fields includes that jump, and may not be reversible.", "In r²SCAN+rVV10 and PBEsol the cell is polar, so its permittivity may be a frozen ferroelectric's, and far from that at room temperature."]}, "run_times": ["a search with the learned potential PET-MAD (71 atoms): 860 s on 16 vCPUs (Intel Xeon).", "a search with the learned potential PET-MAD (71 atoms): 860 s on 32 vCPUs (AMD EPYC).", "PBEsol relaxation in VASP, 4 runs (71 atoms): 652 to 1,258 s each on 32 vCPUs (AMD EPYC, Intel Xeon).", "PBEsol forces on displaced atoms in VASP, 24 runs (71 atoms): 2,029 to 5,632 s each on 32 vCPUs (AMD EPYC, Intel Xeon).", "r²SCAN+rVV10 relaxation in VASP (71 atoms): 3,460 s on 32 vCPUs (AMD EPYC).", "PBEsol permittivity and Born charges by perturbation theory in VASP, 2 runs (71 atoms): 7,308 to 8,655 s each on 32 vCPUs (AMD EPYC, Intel Xeon).", "r²SCAN+rVV10 forces on displaced atoms in VASP, 13 runs (71 atoms): 1,889 to 2,784 s each on 32 vCPUs (AMD EPYC, Intel Xeon).", "r²SCAN+rVV10 relaxation under constant forces in VASP, 6 runs (71 atoms): 1,407 to 5,044 s each on 32 vCPUs (AMD EPYC, Intel Xeon).", "r²SCAN+rVV10 levels on a fine mesh in VASP (71 atoms): 1,871 s on 32 vCPUs (AMD EPYC).", "PBEsol relaxation under constant forces in VASP, 5 runs (71 atoms): 437 to 1,347 s each on 32 vCPUs (AMD EPYC, Intel Xeon).", "PBEsol levels on a fine mesh in VASP, 2 runs (71 atoms): 1,752 to 2,201 s each on 32 vCPUs (AMD EPYC).", "LDA relaxation in VASP, 2 runs (71 atoms): 1,298 to 1,340 s each on 32 vCPUs (AMD EPYC).", "LDA forces on displaced atoms in VASP, 9 runs (71 atoms): 814 to 3,540 s each on 32 vCPUs (AMD EPYC, Intel Xeon).", "LDA permittivity and Born charges by perturbation theory in VASP (71 atoms): 13,015 s on 32 vCPUs (AMD EPYC).", "LDA relaxation under constant forces in VASP, 4 runs (71 atoms): 921 to 1,372 s each on 32 vCPUs (AMD EPYC).", "LDA levels on a fine mesh in VASP (71 atoms): 1,732 s on 32 vCPUs (AMD EPYC).", "HSE06 single point in VASP (71 atoms): 5,355 s on 32 vCPUs (AMD EPYC).", "dielectric-dependent hybrid single point in VASP (71 atoms): 5,607 s on 32 vCPUs (AMD EPYC)."]}